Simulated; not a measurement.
{"formula": "Co6Ge2C", "space_group": "P4/mmm", "property": "magnetic ground state among collinear orders", "method": {"name": "r²SCAN", "program": "dft", "known_error": "On metals of V to Ni other than oxides and halides in our tests, it told rightly whether a magnet has a net moment or is an antiferromagnet in 82 of 96, made strong magnets' net moments 14% too large on average, and gave moments to 13 of 22 that have no magnetic order. Its competing phases and elements may have used any of our builds. Put on one zero, their energies agreed within 0.13 meV per atom in nine of ten, but about one magnetic run in fifty ended in another state."}, "notes": ["The moments are spins alone, and a site's is that within a sphere whose radius is about 0.4 of its atom's shortest bond.", "A label such as Co1 counts that element's sites, in the structure's order.", "Moments that are too large can reverse the polarisation's sign, as they do in iron.", "r²SCAN puts the magnetic metals Cr, Fe and Co too low in energy beside many of their compounds, so one that has been made can seem unstable, most of all where that element is among its competing phases.", "In our tests r²SCAN made most magnetic metals' net moments too large, a few by over half. A weak moment can be several times too large, and even a large one may not be real."], "caution": "Some of these results are doubtful; see the notes after them.", "structure": {"cell": {"a": 3.69, "c": 7.178}, "sites": [["Co", "2e", 0, 0.5, 0.5], ["Co", "2f", 0, 0.5, 0], ["Co", "2g", 0, 0, 0.259], ["Ge", "2h", 0.5, 0.5, 0.2552], ["C", "1a", 0, 0, 0]], "relaxed_in": "r²SCAN", "starting_structure": "a calculated one from the Alexandria database"}, "values": {"magnetic_order": "ferrimagnetic", "kind_of_order_is_decided_in_this_method": false, "net_moment_μB_per_formula_unit": 4.54, "magnetisation_T": 0.54, "site_moments_μB": {"Co1": 1.73, "Co2": -0.59, "Co3": 1.24}, "spin_polarisation_at_fermi_level_percent": -17, "list_of_orders": [{"order": "parallel spins on Co1 and Co3 with Co2 opposed", "energy_meV_per_magnetic_atom": -8.6}, {"order": "spins opposed in none of the Co1–Co3 pairs at 2.55 Å, half of the Co2–Co3 pairs at 2.62 Å and all of the Co2–Co2 pairs at 7.27 Å", "energy_meV_per_magnetic_atom": -2.7}, {"order": "parallel spins", "energy_meV_per_magnetic_atom": 0}, {"order": "spins opposed in all of the Co1–Co3 pairs at 2.55 Å, none of the Co2–Co3 pairs at 2.62 Å and none of the Co2–Co2 pairs at 7.27 Å (0.4 to 1.6 μB on Co)", "energy_meV_per_magnetic_atom": 18.4}]}, "ground_state": {"method": "r²SCAN", "program": "dft", "energy_above_hull_meV_per_atom": 173}, "notes_on_the_results": {"notes": ["By their coarse meshes of k-points, the list's energies can be several meV off.", "The polarisation is averaged over about 0.1 eV, and is negative since it favours the minority spin.", "The magnetic order is undecided, since the lowest states are too close to rank with confidence. One of them has a net moment of 1.3 μB per formula unit, and the values are for another. Spins are parallel out to 2.53 Å, and opposed in all of the Co2–Co3 pairs at 2.62 Å and in none of the Co3–Co3 pairs at 3.46 Å.", "This is the lowest state found from 20 collinear starts. The list's distances and energies, per Co, are from rougher runs with fewer k-points, on the structure relaxed from parallel spins. With the two compared states relaxed and with the full k-points, the best other state whose large spins aren't parallel (spins opposed in none of the Co1–Co3 pairs at 2.55 Å, half of Co2–Co3 at 2.62 Å and none of Co2–Co2 at 7.27 Å) lies 0.5 meV per Co higher. The best other state turns over less often than the simplest orders do, as with two layers up and two down, or unevenly, as with one spin in four. Against parallel spins, the lowest of the simplest lies at +18.9 meV per Co with the full k-points. The list leaves out further states, from +22 up.", "The best other state has relaxed into a structure that differs from the ground state's by a strain of up to 2.7% and shifts of up to 0.06 Å. A start with parallel spins that is relaxed from there reaches no clearly lower form."]}}